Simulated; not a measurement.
{"formula": "Pd2Ag2Al", "space_group": "I4/mmm", "property": "orbital make-up of the electronic states", "method": {"name": "r²SCAN, with Löwdin's projections of the states", "program": "our DFT code", "known_error": "In our tests on 61 crystals, our DFT code and VASP agreed within 0.05 eV on a centre and 1 point on a share nine times in ten, but another choice of orbitals often changes a share by 10 to 60% of itself, and typically moves a centre by 0.1 eV, or by 0.3 for an early metal's d and 0.7 for a metal's p."}, "notes": ["Our DFT code projects the states on free atoms' orbitals, made orthogonal by Löwdin's method, and our own script averages over energy, so counts and shares are approximate.", "A shell's centre is the mean energy of the middle 80% of its filled states, over all its element's atoms, and its marks are the means around their 10% and 90% points. Its count includes its share of the bonds, so a formally empty shell has one too.", "Energies are from the Fermi level, and states are counted down to −12 eV, or −17 for Al 3p. A shell may have gaps between its marks, so its centre is a mean and needn't be a level. Weight in a distant band can pull a mark far out, and the centre too.", "Densities of states are of both spins, and are converged to about 5%, except beside narrow peaks and in dips. Those at the Fermi level are averaged over about 0.1 eV, so beside a steep edge they take in its tail.", "The rest of the states lies in shells that aren't named, such as most elements' outer s, or in no orbital, as between the atoms. Most metals' empty p shells aren't projected on, so their neighbours' counts and shares take in part of that weight."], "structure": {"cell": {"a": 2.913, "c": 18.276}, "sites": [["Pd", "4e", 0, 0, 0.4158], ["Ag", "4e", 0, 0, 0.1944], ["Al", "2a", 0, 0, 0]], "relaxed_in": "r²SCAN", "starting_structure": "a calculated one from the Alexandria database"}, "values": {"filled_shells": {"Pd 4d": {"electrons_per_atom": 9.4, "centre_eV": -3.46, "lower_mark_eV": -5.5, "upper_mark_eV": -1.9}, "Ag 4d": {"electrons_per_atom": 9.9, "centre_eV": -4.66, "lower_mark_eV": -6.0, "upper_mark_eV": -3.1}, "Al 3p": {"electrons_per_atom": 2.2, "centre_eV": -4.33, "lower_mark_eV": -7.7, "upper_mark_eV": -0.7}}, "states_at_the_fermi_level_per_eV_per_atom": 0.23, "mean_states_per_eV_per_atom_in_ranges_from_the_fermi_level": {"−1.5 to 0 eV": 0.28, "−0.3 to 0 eV": 0.23, "0 to 0.3 eV": 0.28, "0 to 1.5 eV": 0.29}, "shares_at_the_fermi_level_percent": {"Pd 4d": 28, "Al 3p": 26, "Ag 4d": 6, "the rest": 39}, "states_at_the_fermi_level_per_eV_per_atom_of_its_element": {"Pd 4d": 0.17, "Ag 4d": 0.035, "Al 3p": 0.31}}, "ground_state": {"method": "r²SCAN", "program": "our DFT code", "energy_above_hull_meV_per_atom": 0, "magnetic_order": "none"}, "notes_on_the_results": {"notes": ["Within 1.5 eV of the Fermi level the density of states, per eV and atom and averaged over about 0.1 eV, is highest (0.40) at the lower end of that range. Within 1.5 eV of the Fermi level it is lowest (0.22) at −0.10 eV."]}, "run_times": {"this_property": ["Our DFT code, r²SCAN single point with density of states (5 atoms, 12×12×12 k-mesh, 23×23×23 k-mesh for the density of states): 19 s on 16 vCPUs (AMD EPYC)."]}}